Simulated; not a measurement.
{"formula": "SrCuSi4O10", "space_group": "P4/ncc", "property": "Raman spectrum", "method": {"name": "harmonic modes at Γ, from force constants by displacements in r²SCAN, and Raman tensors by perturbation theory in PBEsol, with Placzek's formula for a powder's areas at 532 nm and 300 K, off resonance", "program": "The DFT code, with our own scripts for the modes, their symmetries and their areas", "known_error": "In our tests on 11 magnets with a gap, ten of them with a U, half of 62 measured Raman lines were met within 1.2%, and nine in ten within 3.8%."}, "notes": ["Strongest means of largest area. Widths aren't calculated, and a narrow line may stand taller.", "At third order the DFT code takes a magnet only in a GGA without a U, whose gap is usually far too narrow, and the response may then be several times too large. So the lines' areas, the permittivity and any longitudinal frequency are unsettled, and nothing that rests on them counts as a value.", "Only a few kinds of bond are examined in naming a mode's motion, so it may also stretch others.", "Scattering by magnons is left out.", "The remaining notes are on the crystal's structure and ground state.", "r²SCAN can choose the wrong magnetic order, or give one to a crystal that really has none."], "caution": "Some of these results are doubtful; see the notes after them.", "values": {"lines_allowed_by_symmetry": 59, "strongest_line_cm-1": null, "strongest_line_percent_of_area": null, "strongest_line_efficiency_1e-9_per_cm_per_sr": null, "total_efficiency_1e-9_per_cm_per_sr": null, "lines": [{"frequency_cm-1": 40, "symmetry": "Eg", "area_percent_of_strongest": null, "kinetic_energy_and_motion": "O 48%, Si 29%"}, {"frequency_cm-1": 60, "symmetry": "B1g", "area_percent_of_strongest": null, "kinetic_energy_and_motion": "O 68%, Sr 18%"}, {"frequency_cm-1": 62, "symmetry": "B2g", "area_percent_of_strongest": null, "kinetic_energy_and_motion": "O 97%"}, {"frequency_cm-1": 74, "symmetry": "Eg", "area_percent_of_strongest": null, "kinetic_energy_and_motion": "O 53%, Si 23%, Sr 23%"}, {"frequency_cm-1": 94, "symmetry": "Eg", "area_percent_of_strongest": null, "kinetic_energy_and_motion": "O 56%, Sr 29%"}, {"frequency_cm-1": 101, "symmetry": "Eg", "area_percent_of_strongest": null, "kinetic_energy_and_motion": "O 58%, Cu 18%"}, {"frequency_cm-1": 124, "symmetry": "B1g", "area_percent_of_strongest": null, "kinetic_energy_and_motion": "O 77%, Sr 17%"}, {"frequency_cm-1": 124, "symmetry": "B2g", "area_percent_of_strongest": null, "kinetic_energy_and_motion": "O 51%, Sr 41%"}, {"frequency_cm-1": 129, "symmetry": "Eg", "area_percent_of_strongest": null, "kinetic_energy_and_motion": "Sr 79%"}, {"frequency_cm-1": 132, "symmetry": "A1g", "area_percent_of_strongest": null, "kinetic_energy_and_motion": "Cu 53%, O 34%"}, {"frequency_cm-1": 147, "symmetry": "B2g", "area_percent_of_strongest": null, "kinetic_energy_and_motion": "Sr 54%, O 43%"}, {"frequency_cm-1": 154, "symmetry": "B1g", "area_percent_of_strongest": null, "kinetic_energy_and_motion": "Sr 61%, O 32%"}, {"frequency_cm-1": 156, "symmetry": "A1g", "area_percent_of_strongest": null, "kinetic_energy_and_motion": "Cu 40%, O 40%, Si 20%"}, {"frequency_cm-1": 156, "symmetry": "Eg", "area_percent_of_strongest": null, "kinetic_energy_and_motion": "O 36%, Sr 36%, Cu 16%"}, {"frequency_cm-1": 223, "symmetry": "B1g", "area_percent_of_strongest": null, "kinetic_energy_and_motion": "O 51%, Si 47%"}, {"frequency_cm-1": 234, "symmetry": "Eg", "area_percent_of_strongest": null, "kinetic_energy_and_motion": "O 43%, Cu 41%, Si 16%"}, {"frequency_cm-1": 237, "symmetry": "A1g", "area_percent_of_strongest": null, "kinetic_energy_and_motion": "O 95%"}, {"frequency_cm-1": 254, "symmetry": "Eg", "area_percent_of_strongest": null, "kinetic_energy_and_motion": "O 54%, Cu 33%"}, {"frequency_cm-1": 292, "symmetry": "Eg", "area_percent_of_strongest": null, "kinetic_energy_and_motion": "O 90%"}, {"frequency_cm-1": 302, "symmetry": "Eg", "area_percent_of_strongest": null, "kinetic_energy_and_motion": "O 79%, Cu 16%"}, {"frequency_cm-1": 306, "symmetry": "B2g", "area_percent_of_strongest": null, "kinetic_energy_and_motion": "O 94%"}, {"frequency_cm-1": 325, "symmetry": "B1g", "area_percent_of_strongest": null, "kinetic_energy_and_motion": "O 96%"}, {"frequency_cm-1": 325, "symmetry": "Eg", "area_percent_of_strongest": null, "kinetic_energy_and_motion": "O 87%"}, {"frequency_cm-1": 328, "symmetry": "B2g", "area_percent_of_strongest": null, "kinetic_energy_and_motion": "Si 63%, O 37%"}, {"frequency_cm-1": 344, "symmetry": "Eg", "area_percent_of_strongest": null, "kinetic_energy_and_motion": "O 82%"}, {"frequency_cm-1": 350, "symmetry": "A1g", "area_percent_of_strongest": null, "kinetic_energy_and_motion": "O 89%"}, {"frequency_cm-1": 372, "symmetry": "A1g", "area_percent_of_strongest": null, "kinetic_energy_and_motion": "O 65%, Si 34%"}, {"frequency_cm-1": 373, "symmetry": "B1g", "area_percent_of_strongest": null, "kinetic_energy_and_motion": "O 73%, Si 27%"}, {"frequency_cm-1": 391, "symmetry": "B1g", "area_percent_of_strongest": null, "kinetic_energy_and_motion": "O 69%, Si 30%"}, {"frequency_cm-1": 400, "symmetry": "Eg", "area_percent_of_strongest": null, "kinetic_energy_and_motion": "O 75%, Si 17%"}, {"frequency_cm-1": 414, "symmetry": "B2g", "area_percent_of_strongest": null, "kinetic_energy_and_motion": "O 98%"}, {"frequency_cm-1": 422, "symmetry": "A1g", "area_percent_of_strongest": null, "kinetic_energy_and_motion": "O 69%, Si 31%"}, {"frequency_cm-1": 424, "symmetry": "B2g", "area_percent_of_strongest": null, "kinetic_energy_and_motion": "O 94%"}, {"frequency_cm-1": 424, "symmetry": "Eg", "area_percent_of_strongest": null, "kinetic_energy_and_motion": "O 65%, Si 32%"}, {"frequency_cm-1": 431, "symmetry": "Eg", "area_percent_of_strongest": null, "kinetic_energy_and_motion": "O 86%"}, {"frequency_cm-1": 453, "symmetry": "B1g", "area_percent_of_strongest": null, "kinetic_energy_and_motion": "O 78%, Si 22%"}, {"frequency_cm-1": 469, "symmetry": "A1g", "area_percent_of_strongest": null, "kinetic_energy_and_motion": "O 91%"}, {"frequency_cm-1": 473, "symmetry": "Eg", "area_percent_of_strongest": null, "kinetic_energy_and_motion": "O 67%, Si 28%"}, {"frequency_cm-1": 528, "symmetry": "Eg", "area_percent_of_strongest": null, "kinetic_energy_and_motion": "O 62%, Si 26%"}, {"frequency_cm-1": 561, "symmetry": "A1g", "area_percent_of_strongest": null, "kinetic_energy_and_motion": "O 61%, Si 39%"}, {"frequency_cm-1": 593, "symmetry": "Eg", "area_percent_of_strongest": null, "kinetic_energy_and_motion": "Si 57%, O 38%"}, {"frequency_cm-1": 653, "symmetry": "B2g", "area_percent_of_strongest": null, "kinetic_energy_and_motion": "Si 75%, O 25%"}, {"frequency_cm-1": 656, "symmetry": "Eg", "area_percent_of_strongest": null, "kinetic_energy_and_motion": "Si 69%, O 30%"}, {"frequency_cm-1": 753, "symmetry": "Eg", "area_percent_of_strongest": null, "kinetic_energy_and_motion": "Si 87%"}, {"frequency_cm-1": 756, "symmetry": "B1g", "area_percent_of_strongest": null, "kinetic_energy_and_motion": "Si 83%, O 17%; stretches Si–O"}, {"frequency_cm-1": 767, "symmetry": "B2g", "area_percent_of_strongest": null, "kinetic_energy_and_motion": "Si 81%, O 18%; stretches Si–O"}, {"frequency_cm-1": 782, "symmetry": "A1g", "area_percent_of_strongest": null, "kinetic_energy_and_motion": "Si 82%, O 18%"}, {"frequency_cm-1": 972, "symmetry": "B1g", "area_percent_of_strongest": null, "kinetic_energy_and_motion": "O 71%, Si 29%; stretches Si–O"}, {"frequency_cm-1": 994, "symmetry": "B2g", "area_percent_of_strongest": null, "kinetic_energy_and_motion": "O 59%, Si 41%; stretches Si–O"}, {"frequency_cm-1": 1000, "symmetry": "Eg", "area_percent_of_strongest": null, "kinetic_energy_and_motion": "O 64%, Si 36%; stretches Si–O"}, {"frequency_cm-1": 1010, "symmetry": "Eg", "area_percent_of_strongest": null, "kinetic_energy_and_motion": "O 62%, Si 38%; stretches Si–O"}, {"frequency_cm-1": 1021, "symmetry": "A1g", "area_percent_of_strongest": null, "kinetic_energy_and_motion": "O 78%, Si 22%; stretches Si–O"}, {"frequency_cm-1": 1055, "symmetry": "Eg", "area_percent_of_strongest": null, "kinetic_energy_and_motion": "O 79%, Si 21%; stretches Si–O"}, {"frequency_cm-1": 1056, "symmetry": "B1g", "area_percent_of_strongest": null, "kinetic_energy_and_motion": "O 83%, Si 17%; stretches Si–O"}, {"frequency_cm-1": 1089, "symmetry": "A1g", "area_percent_of_strongest": null, "kinetic_energy_and_motion": "O 61%, Si 39%; stretches Si–O"}, {"frequency_cm-1": 1105, "symmetry": "Eg", "area_percent_of_strongest": null, "kinetic_energy_and_motion": "O 80%, Si 20%; stretches Si–O"}, {"frequency_cm-1": 1107, "symmetry": "B2g", "area_percent_of_strongest": null, "kinetic_energy_and_motion": "O 85%; stretches Si–O"}, {"frequency_cm-1": 1152, "symmetry": "B1g", "area_percent_of_strongest": null, "kinetic_energy_and_motion": "O 85%; stretches Si–O"}, {"frequency_cm-1": 1174, "symmetry": "Eg", "area_percent_of_strongest": null, "kinetic_energy_and_motion": "O 83%, Si 17%; stretches Si–O"}], "optical_modes_by_where_symmetry_allows_them": {"Raman": "11A1g + 12B1g + 11B2g + 25Eg", "infrared": "12A2u + 24Eu", "neither Raman nor infrared": "12A1u + 12A2g + 11B1u + 10B2u"}, "mean_electronic_permittivity_in_PBEsol": null}, "structure": {"origin_choice": 2, "cell": {"a": 7.378, "c": 15.669}, "sites": [["Sr", "4b", 0.75, 0.25, 0], ["Cu", "4c", 0.25, 0.25, 0.0887], ["Si", "16g", 0.008, 0.069, 0.3495], ["O", "8f", 0.5341, 0.4659, 0.25], ["O", "16g", -0.0013, 0.2132, 0.8695], ["O", "16g", 0.0158, 0.1356, 0.0863]], "relaxed_in": "r²SCAN", "starting_structure": "a measured one from the Crystallography Open Database"}, "ground_state": {"method": "r²SCAN", "program": "dft", "energy_above_hull_meV_per_atom": 5, "magnetic_order": "ferromagnetic", "kind_of_order_is_decided_in_this_method": false}, "notes_on_the_results": {"notes": ["Its lines under 50 cm⁻¹ aren't counted among the strongest, in the shares or in the efficiencies. They lie close to the laser's own line, and their areas go nearly as the inverse square of an unsure frequency. As calculated, and in percent of the strongest line above 50 cm⁻¹, the area is 6 at 40 cm⁻¹.", "By the unsettled areas, the line of largest area above 50 cm⁻¹, at 422 cm⁻¹ and of symmetry A1g, has an efficiency of 24.0 × 10⁻⁹ per cm and steradian, and 11% of the area of all the lines above 50 cm⁻¹. Together, they have 216 × 10⁻⁹ per cm and steradian.", "The line at 453 cm⁻¹ is 86% as strong as the strongest, so a small error could make them change places.", "In the vibration at 422 cm⁻¹, with the largest move of an atom taken as 0.1 Å, the first-order changes of length include +0.01 to +0.05 Å for Si–O (1.59 to 1.64 Å long, and changing most at 1.64) and −0.07 to −0.05 Å for Sr–O (2.53 to 2.76 Å long, and changing most at 2.76).", "For the three strongest lines above 50 cm⁻¹ by the unsettled areas, the sites with at least 15% of the kinetic energy are: O2 (44%), Si (31%) and O3 (24%) in the A1g line at 422 cm⁻¹; O3 (73%) and Si (22%) in the B1g line at 453 cm⁻¹; O3 (43%), Si (39%) and O2 (17%) in the A1g line at 561 cm⁻¹. An element's sites are numbered in the structure's order.", "With a least direct gap of only 1.98 eV in PBEsol, the Raman strengths are rough, and in our test a gap of 1.2 eV gave ZnO the wrong strongest line. They grow fast as a gap narrows, so any error in the gap shows in them, and a laser of 2.33 eV that is near the real gap, or above it, gives other strengths, by resonance.", "A separate calculation of its harmonic spectrum, by frozen waves, found no imaginary mode at its own wavevectors.", "The remaining notes are on the crystal's structure and ground state.", "The magnetic order is undecided, since the lowest states are too close to rank with confidence.", "Without a U, the gap in r²SCAN of a compound with moments on an open d shell can be several times too narrow."]}, "run_times": {"this_property": ["r²SCAN finite-difference Γ-point phonons with their ground state (64 atoms, 16 k-points, spin-polarised): 43 min on 16 vCPUs (AMD EPYC).", "PBEsol single point, 2 runs (64 atoms, spin-polarised): 17 s (18 k-points) and 44 s (75 k-points) on 16 vCPUs (Intel Xeon).", "PBEsol DFPT Raman tensors and χ⁽²⁾ with their ground state (64 atoms, 18 k-points, 32-point k-mesh for the field's response in a reduced basis, spin-polarised): 15 min on 32 vCPUs (AMD EPYC).", "PBEsol single point with band energies, 2 runs (64 atoms, 75 k-points, spin-polarised): 32 s (bands at 16 k-points) and 41 s (bands at 14 k-points) on 16 vCPUs (AMD EPYC).", "Together these used 20 vCPU-hours."]}}